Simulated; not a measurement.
{"formula": "KZnP", "space_group": "P-6m2", "property": "relaxed structure and formation energy", "method": {"name": "r²SCAN+rVV10", "program": "dft"}, "notes": ["A learned potential took the relaxation's first steps, and DFT finished it. No distortion of lower symmetry was looked for, except any that an order of spins or orbitals brings, so the crystal may be unstable against one.", "The hull is built from a list of measured and predicted phases of these elements, in the same method. Most of those were relaxed by a learned potential and then loosely by DFT, which in a few left the potential's cell as it was.", "The formation energy is relative to bcc K, hcp Zn and black P (measured enthalpies usually start from red P or else from white P, which lies higher).", "The gap in r²SCAN+rVV10 is typically 20 to 30% too narrow, by our tests."], "values": {"formation_energy_eV_per_atom": -0.574, "energy_above_hull_meV_per_atom": 8, "cohesive_energy_eV_per_atom": 2.62, "band_gap_eV": 1.16, "gap_is_direct": false, "least_direct_gap_eV": 1.34, "density_g_per_cm3": 3.14, "volume_Å3_per_atom": 23.85, "magnetic_order": "none", "dimensions_of_bonding": 3, "is_polar": false, "nearest_neighbours_Å": {"Zn–P": 2.33, "K–Zn": 3.44}, "neighbours": {"K": "6 Zn at 3.44 Å, 6 P at 3.44 Å and 6 K at 4.04 Å [distorted KP₆ trigonal prism]", "Zn": "3 P at 2.33 Å and 6 K at 3.44 Å [ZnP₃ trigonal plane]", "P": "3 Zn at 2.33 Å and 6 K at 3.44 Å [PZn₃K₆ tricapped trigonal prism]"}, "lowest_mixture_of_other_formulas": [{"formula": "K2Zn5P4", "space_group": "Cmcm", "share_of_atoms": 0.611, "formation_energy_eV_per_atom": -0.457, "structure_is_by_analogy": true}, {"formula": "K4ZnP2", "space_group": "R-3m", "share_of_atoms": 0.389, "formation_energy_eV_per_atom": -0.515, "structure_is_from": "the Materials Project"}], "energy_above_that_mixture_meV_per_atom": -95}, "measured": ["Measured on KZnP (P63/mmc): volume 24.48 Å³/atom (diffraction)."], "structure": {"cell": {"a": 4.04, "c": 5.06}, "sites": [["K", "1a", 0, 0, 0], ["Zn", "1d", "1/3", "2/3", 0.5], ["P", "1f", "2/3", "1/3", 0.5]], "relaxed_in": "r²SCAN+rVV10", "before_relaxation": {"source": "a calculated one from the Alexandria database", "space_group": "P-6m2", "cell": {"a": 4.095, "c": 5.169}, "sites": [["K", "1a", 0, 0, 0], ["Zn", "1d", "1/3", "2/3", 0.5], ["P", "1f", "2/3", "1/3", 0.5]]}}, "notes_on_the_results": {"notes": ["Through its 3 P, Zn shares corners with 6 Zn (Zn–P–Zn 120°). That count leaves out K.", "The crystal lies 8 meV per atom above another structure of this formula, a measured one (COD 7221374) in space group P6_3/mmc. That structure has a formation energy of −0.582 eV per atom and 23.8 Å³ per atom, and is listed with 6 atoms in its primitive cell. On its own mesh of k-points, that structure's gap is 1.4 eV in r²SCAN+rVV10.", "The relaxed crystal is itself among the listed phases, one built by analogy with a form of KZnAs.", "No moments survive from a start with parallel spins.", "The band gap is indirect, from A to L. The least direct gap lies at Γ."], "on_the_method": {"known_error": "On compounds with a large volume per atom in our tests, it missed measured formation enthalpies by 0.06 eV per atom and volumes by 1.7% on average. Its competing phases and elements may have used any of our builds. Put on one zero, their energies agreed within 0.13 meV per atom in nine of ten, but about one magnetic run in fifty ended in another state."}}, "run_times": {"relaxation_and_ground_state": ["The learned potential PET-MAD, first guess at the structure, which DFT may not use (3 atoms): 15 s on 4 vCPUs (Intel Xeon).", "r²SCAN+rVV10 single point, 2 runs (3 atoms): 7 s (648 k-points) and 9 s (180 k-points, spin-polarised) on 4 vCPUs (Intel Xeon).", "r²SCAN+rVV10 relaxation (3 atoms, 180 k-points, 5 steps): 8 s on 4 vCPUs (Intel Xeon).", "r²SCAN+rVV10 single point with band energies, 2 runs (3 atoms, 180 k-points): 6 s (bands at 11 k-points) and 9 s (bands at 79 k-points) on 4 vCPUs (Intel Xeon).", "Together these used 3.6 vCPU-minutes."]}}